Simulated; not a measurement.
{"formula": "InGaSe2", "space_group": "I4/mcm", "property": "relaxed structure and formation energy", "method": {"name": "r²SCAN+rVV10", "program": "dft", "known_error": "On compounds with a large volume per atom in our tests, it missed measured formation enthalpies by 0.06 eV per atom and volumes by 1.7% on average. Its competing phases and elements may have used one too. Put on one zero, their energies agreed within 0.13 meV per atom in nine of ten, but about one magnetic run in fifty ended in another state."}, "notes": ["A learned potential took the relaxation's first steps, and DFT finished it. No distortion of lower symmetry was looked for, except any that an order of spins or orbitals brings, so the crystal may be unstable against one.", "The hull is built from a list of measured and predicted phases of these elements, in the same method. Most of those were relaxed by a learned potential and then loosely by DFT, which in a few left the potential's cell as it was.", "The formation energy is relative to fcc In, α-Ga and trigonal Se.", "A real form can lie above another if it is made at high pressure or temperature. DFT can also misrank two forms, as r²SCAN puts rutile above anatase, and hcp Co above bcc."], "caution": "Some of these results are doubtful; see the notes after them.", "structure": {"cell": {"a": 8.016, "c": 6.296}, "sites": [["In", "4a", 0, 0, 0.25], ["Ga", "4b", 0, 0.5, 0.25], ["Se", "8h", 0.1632, 0.6632, 0]], "relaxed_in": "r²SCAN+rVV10", "before_relaxation": {"source": "a calculated one from the Materials Project", "space_group": "I4/mcm", "cell": {"a": 8.141, "c": 6.425}, "sites": [["In", "4a", 0, 0, 0.25], ["Ga", "4b", 0, 0.5, 0.25], ["Se", "8h", 0.1623, 0.6623, 0]]}}, "values": {"formation_energy_eV_per_atom": -0.579, "energy_above_hull_meV_per_atom": 86, "cohesive_energy_eV_per_atom": 3.35, "band_gap_eV": 0.0, "states_at_fermi_level_per_eV_per_atom": 0.03, "unenhanced_sommerfeld_coefficient_mJ_per_K2_per_mol_of_atoms": 0.07, "density_g_per_cm3": 5.62, "volume_Å3_per_atom": 25.28, "magnetic_order": "none", "dimensions_of_bonding": 3, "is_polar": false, "nearest_neighbours_Å": {"Ga–Se": 2.43, "In–In": 3.15}, "neighbours": {"In": "2 In at 3.15 Å and 8 Se at 3.39 Å", "Ga": "4 Se at 2.43 Å [GaSe₄ tetrahedron, angles 99 to 115°]", "Se": "2 Ga at 2.43 Å (81° apart) and 4 In at 3.39 Å"}, "shortest_distances_of_other_pairs_Å": {"Ga–Ga": 3.15}, "lowest_mixture_of_other_formulas": [{"formula": "GaSe", "space_group": "R3m", "share_of_atoms": 0.5, "formation_energy_eV_per_atom": -0.676, "structure_is_from": "the Materials Project"}, {"formula": "InSe", "space_group": "R3m", "share_of_atoms": 0.5, "formation_energy_eV_per_atom": -0.654, "structure_is_from": "the Materials Project"}], "energy_above_that_mixture_meV_per_atom": 86}, "notes_on_the_results": {"notes": ["The states at the Fermi level are averaged over about 0.1 eV. Its bands overlap so little that this average may be what gives it most of them, so they and the Sommerfeld coefficient are only rough.", "Through its 8 Se, In shares faces with 2 In, edges with 4 In and 4 Ga, and corners with 8 In and 8 Ga. Through its 4 Se, Ga shares edges with 4 In and 2 Ga, and corners with 8 In.", "Another structure of this formula, one from the Materials Project in space group I4/mcm too but with its atoms arranged differently, lies 47 meV per atom below the crystal. That structure has a formation energy of −0.627 eV per atom and 25.0 Å³ per atom, and is listed with 16 atoms in its primitive cell. On its own mesh of k-points, that structure's gap is zero in r²SCAN+rVV10.", "The relaxed crystal is itself among the listed phases, one from the Materials Project, and the Materials Project or the COD lists a sample in its space group.", "No moments survive from a start with parallel spins.", "It has no gap, as the valence and conduction bands overlap, by at least 0.07 eV.", "Its bands, in r²SCAN+rVV10, touch or overlap only slightly, and that functional can close a real gap."]}, "run_times": {"relaxation_and_ground_state": ["r²SCAN+rVV10 single point, 3 runs (8 atoms): from 5 s (192 k-points, light settings) to 10 s (45 k-points, spin-polarised) on 4 vCPUs (AMD EPYC), summing to 24 s.", "r²SCAN+rVV10 relaxation (8 atoms, 96 k-points, 7 steps): 18 s on 4 vCPUs (AMD EPYC).", "r²SCAN+rVV10 relaxation, 2 runs (8 atoms): 8 s (192 k-points, 5 steps) and 11 s (8×8×8 k-mesh, 4 steps) on 16 vCPUs (AMD EPYC).", "r²SCAN+rVV10 single point with band energies, 2 runs (8 atoms, 256 k-points): 8 s (bands at 146 k-points) and 12 s (bands at 351 k-points) on 16 vCPUs (AMD EPYC).", "r²SCAN+rVV10 single point with band energies, 2 runs (8 atoms, 256 k-points): 8 s (bands at 8 k-points) and 12 s (bands at 23 k-points) on 4 vCPUs (AMD EPYC).", "Together these used 15 vCPU-minutes."]}}